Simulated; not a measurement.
{"defect": "Si in place of Zr", "place": "2.5 Å from the electrode's outer plane at interface 1", "stack": "amorphous ZrO₂ between TiN(001) electrodes with 5.2 more O per nm²", "series": ["Si in place of the oxide's cation, in a stack of amorphous ZrO₂ between TiN(001) electrodes with 5.2 more O per nm², by its depth", "Impurities in place of the oxide's cation at interface 1, in a stack of amorphous ZrO₂ between TiN(001) electrodes with 5.2 more O per nm², by the element", "Si in place of the oxide's cation at the interface, for amorphous ZrO₂ between electrodes, by the electrode"], "model": "The clean cell has 298 atoms and an area of 116 Å², with sides of 10.8 and 10.8 Å. It repeats the electrode and the oxide with no vacuum, so it's a shorted capacitor with two interfaces, whose outer planes of metal are 19.7 Å apart. The electrode is 5 atomic planes of rock-salt TiN(001). It has r²SCAN's lattice. The oxide has 6 O atoms beyond its formula for each interface. So thin a glass lies partly in layers along the electrodes. The learned potential PET-MAD melted the oxide and cooled it over 19 ps to its bulk's density, with springs that kept the electrode whole and the layers from mixing. r²SCAN took the lowest of 3 such stacks, tried 28 local disturbances on it (none of the last round lowered it by over 0.06 eV), and relaxed its atoms and period. It is one model, and a real interface has many structures. A barrier comes from a straight line through the oxide's inner potentials, extended towards the metal, though in a glass they can bend. ", "method": "Plane-wave PAW DFT, with waves that fade out about a cutoff of 510 eV and end at 561, a shifted 2×2×1 k-mesh and 0.2 eV of Gaussian smearing, extrapolated to none. The meta-GGA r²SCAN relaxed all the atoms. The screened hybrid HSE06, the meta-GGA LAK and the GGA PBEsol are single points on its structures. Each functional's last run had a search for lower electronic states, and a free spin unless a note says otherwise. A hybrid gives the oxide the widest gap of these, and is the least suited to the metal. The learned potential PET-MAD relaxed 15 starts at this site. r²SCAN relaxed 3 of the resulting forms. Before r²SCAN's lowest form was chosen, another learned potential relaxed 64 distortions of the best so far, and r²SCAN relaxed 3 of the new forms that it gave. The lattice is the clean stack's. Every formation energy includes r²SCAN's step to a 4×4×1 mesh, which is +0.00 eV. The oxide's band edges are its bulk's in the same functional, lined up by the potential at its inner atoms. A glass's lie in the tails of its bands. The cell is neutral, so any charge on the defect comes from the electrodes, whose Fermi level sets it. Every value is for this cell's 8.6 × 10¹³ defects per cm², with no correction to a lone defect. Inside the oxide that density favours smaller charges, lowers a positive defect's levels and raises a negative one's. No value has vibrations or temperature.", "known_errors": "Against 10 measured barriers for electrons, in stacks with stoichiometric interfaces, HSE06 was 1.34 eV off on average (42% of their size), mostly too low. That failed our check, as it did no better between like cases than predicting no change. Against 8 measured barriers for electrons, in stacks with oxidised interfaces, HSE06 was 0.80 eV off on average (25% of their size), mostly too low. That failed our check, as it did no better between like cases than predicting no change. A defect's shift of the barrier had the measured sign in 9 of 9 cases in HSE06, as a median over sites, though 7 of those medians were under 0.1 eV. No formation energy or size of a shift was checked. Where this model's barriers differ from a real gate's, a defect inside the oxide can take another charge there, and its energy differs by about its charge times that. In r²SCAN, doubling the cell's area (at one k-point) lowered the formation energies of charged defects inside the oxide by 0.07 to 0.21 eV in HfO₂ (four cases, averaging 3.5% of their mean size) and by 0.4 to 0.5 eV in SiO₂ (three, 23%). It moved two in amorphous Al₂O₃ by −0.1 and +0.7 eV, the second of which had rebuilt the small cell's glass, and two at an interface by up to 0.06 eV. A harder search, from other random starts, agreed within 0.02 eV in 22 of 23 sampled cases, and lowered one O vacancy in a glass by 1.4 eV (23%). Both used only PET-MAD. Further starts from another learned potential lowered 5 of 50 cases by over 0.1 eV, by a median of 0.4 eV (19%) and up to 4.8, and the method says whether this case had those. No search annealed, so a lower form can still be missed, above all in a glass.", "notes": ["In r²SCAN the bonding also changed over 5 Å from the defect (Zr140–O268), which is particular to this model, and the bands' shifts include that dipole."], "conventions": "A formation energy exchanges atoms with Si and hcp Zr. A solid element has its r²SCAN structure and no spin, and a hybrid's energy for a metal is a doubtful zero. Edges and peaks count from the Fermi level, and the near atoms' places from the defect, with z rising through the oxide from interface 1 to 2. The barrier runs from the Fermi level to the oxide's conduction edge. The bands' shift fades towards a far electrode because the two are shorted. The barrier's shift follows that of the bands back to the nearer interface, and a positive one raises the electrode's effective work function. A peak is one in the density of Kohn–Sham states on the oxide's atoms near the defect, between −5 and +2.8 eV, and isn't a charge transition level. An orbital of both spins that lay wholly on those atoms would count as two states.", "the_site_in_the_clean_stack_in_r²SCAN": [{"atom": "Zr203", "bonds_angstrom": ["O 1.99", "O 2.07", "O 2.14", "O 2.14", "O 2.17", "N 2.51", "O 2.53"], "bader_charge": 2.64}], "formation_energy_eV": {"HSE06": 2.87, "LAK": 2.98, "r²SCAN": 2.97, "PBEsol": 2.8}, "electron_barrier_of_the_clean_interface_eV": {"HSE06": 2.13, "LAK": 1.77, "r²SCAN": 1.78, "PBEsol": 1.55}, "shift_of_that_barrier_eV": {"HSE06": -0.02, "LAK": -0.01, "r²SCAN": -0.01, "PBEsol": -0.02}, "agreement_of_the_functionals": {"formation_energy": "the same sign in all, with a spread of 0.18 eV, or 6% of its mean size", "shift_of_the_barrier": "within 0.02 eV of zero in all, with a spread of 0.01 eV"}, "relaxed_structure": {"r²SCAN": {"bonds_angstrom": {"Si299": {"O279": 1.63, "O287": 1.64, "O154": 1.64, "O229": 1.66}}, "new_bonds_between_host_atoms_angstrom": {"Zr140–O268": 2.57}, "broken_bonds_angstrom": {"O154–Zr266": 2.9}, "largest_move_of_a_host_atom_angstrom": {"within 5 Å": 0.82, "beyond": 0.29}, "near_atoms_angstrom": {"Si299": [0.0, 0.0, 0.0], "O279": [-0.36, -0.15, 1.58], "O287": [-0.2, 1.5, -0.62], "O154": [1.6, -0.19, -0.31], "O229": [-1.29, -0.83, -0.65], "N127": [0.55, -0.73, -2.66], "Ti129": [0.1, 1.4, -2.63], "O176": [1.06, 2.53, 1.53], "Ti130": [-1.51, -1.14, -2.57], "Ti128": [2.52, -0.34, -1.99], "O227": [1.19, -2.94, -0.62], "Zr221": [0.63, 1.19, 3.02], "Zr231": [-3.15, -0.75, 0.74], "O200": [-2.09, -2.47, 1.23], "N111": [-1.99, 0.97, -2.7], "Zr258": [-0.24, 3.49, 0.17], "O132": [2.55, -1.7, 1.7]}}}, "other_minima_without_the_electronic_search": {"r²SCAN": [{"eV_higher": 0.23, "bonded_to": "four O"}, {"eV_higher": 0.31, "bonded_to": "four O"}, {"eV_higher": 0.73, "bonded_to": "four O"}, {"eV_higher": 0.84, "bonded_to": "four O"}]}, "electrons": {"HSE06": {"oxide_edges_nearest_the_defect_in_the_clean_stack_eV": {"valence": -2.94, "conduction": 2.12}, "those_edges_as_the_layer_of_defects_shifts_them_eV": {"valence": -2.98, "conduction": 2.09}, "peaks_that_it_adds_in_that_gap": "none found", "bader_electrons_gained_by_the_electrode": -0.14, "bader_charges": {"Si299": 3.29, "O279": -1.57, "O287": -1.52, "O154": -1.46, "O229": -1.51}, "their_changes_from_the_clean_stack": {"O279": -0.21, "O287": -0.26, "O154": -0.18, "O229": -0.22}, "spin_on_the_near_atoms_muB": 0.0, "shift_of_the_oxide's_bands_eV_by_distance_from_that_interface": {"5 Å": -0.04, "8 Å": -0.01, "10 Å": -0.01, "13 Å": -0.01, "16 Å": -0.01}}, "LAK": {"oxide_edges_nearest_the_defect_in_the_clean_stack_eV": {"valence": -2.33, "conduction": 1.77}, "those_edges_as_the_layer_of_defects_shifts_them_eV": {"valence": -2.35, "conduction": 1.75}, "peaks_that_it_adds_in_that_gap": "none found", "bader_electrons_gained_by_the_electrode": -0.15, "bader_charges": {"Si299": 3.34, "O279": -1.58, "O287": -1.53, "O154": -1.46, "O229": -1.52}, "their_changes_from_the_clean_stack": {"O279": -0.22, "O287": -0.28, "O154": -0.2, "O229": -0.24}, "spin_on_the_near_atoms_muB": 0.0, "shift_of_the_oxide's_bands_eV_by_distance_from_that_interface": {"5 Å": -0.03, "8 Å": 0.0, "10 Å": 0.0, "13 Å": -0.01, "16 Å": -0.01}}, "r²SCAN": {"oxide_edges_nearest_the_defect_in_the_clean_stack_eV": {"valence": -2.22, "conduction": 1.78}, "those_edges_as_the_layer_of_defects_shifts_them_eV": {"valence": -2.24, "conduction": 1.75}, "peaks_that_it_adds_in_that_gap": "none found", "bader_electrons_gained_by_the_electrode": -0.15, "bader_charges": {"Si299": 3.31, "O279": -1.57, "O287": -1.51, "O154": -1.44, "O229": -1.5}, "their_changes_from_the_clean_stack": {"O279": -0.22, "O287": -0.28, "O154": -0.2, "O229": -0.24}, "spin_on_the_near_atoms_muB": 0.0, "shift_of_the_oxide's_bands_eV_by_distance_from_that_interface": {"5 Å": -0.03, "8 Å": 0.0, "10 Å": 0.0, "13 Å": -0.01, "16 Å": 0.0}}, "PBEsol": {"oxide_edges_nearest_the_defect_in_the_clean_stack_eV": {"valence": -1.94, "conduction": 1.55}, "those_edges_as_the_layer_of_defects_shifts_them_eV": {"valence": -1.96, "conduction": 1.53}, "peaks_that_it_adds_in_that_gap": "none found", "bader_electrons_gained_by_the_electrode": -0.15, "bader_charges": {"Si299": 3.21, "O279": -1.51, "O287": -1.46, "O154": -1.39, "O229": -1.45}, "their_changes_from_the_clean_stack": {"O279": -0.23, "O287": -0.29, "O154": -0.2, "O229": -0.24}, "spin_on_the_near_atoms_muB": 0.0, "shift_of_the_oxide's_bands_eV_by_distance_from_that_interface": {"5 Å": -0.03, "8 Å": 0.0, "10 Å": -0.01, "13 Å": -0.01, "16 Å": 0.0}}}, "run_times": ["search of the defect's forms with the learned potential PET-MAD (298 atoms): 364 s on 16 vCPUs (AMD EPYC).", "relaxation with r²SCAN, 8 runs (298 atoms): 122 to 891 s each on 16 vCPUs (AMD EPYC, AMD EPYC 9755, Intel Xeon, Intel Xeon 6975P-C).", "single point with r²SCAN, 4 runs (298 atoms): 236 to 2,536 s each on 32 vCPUs (AMD EPYC, Intel Xeon).", "relaxations with a learned potential, and not DFT (298 atoms): 14 s on one shared H100.", "single point with HSE06 (298 atoms): 178 s on one H200.", "run in the DFT code that needed a larger machine (298 atoms): 5,900 s on 60 vCPUs (Intel Xeon).", "single point with HSE06 (298 atoms): 214 s on one H100.", "single point with LAK, 2 runs (298 atoms): 547 to 1,550 s each on 32 vCPUs (AMD EPYC, AMD EPYC 9755).", "single point with PBEsol, 2 runs (298 atoms): 448 to 1,241 s each on 32 vCPUs (AMD EPYC, AMD EPYC 9755)."]}